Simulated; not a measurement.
{"formula": "Mg3BiN", "space_group": "Pm-3m", "property": "point defect", "of": {"defect": "O on Bi's site"}, "method": {"name": "HSE06 supercell at one k-point, with the atoms held where r²SCAN left them after a search in PBEsol, and corrected for its size", "program": "VASP 6.6.1, with our DFT code for the band gap and the permittivities, and pydefect 0.10.1 for the correction"}, "notes": ["Charges from +1 to −1 were calculated, in a supercell of 50 atoms whose images lie 9.8 Å apart. There, at one mean-value k-point, away from Γ, VASP relaxed eleven defect structures with PBEsol, and then, with r²SCAN, the best at each charge that the defect held. A relaxation stops, often at its first step in the second functional, once it is predicted to gain under 4 meV more in the first or 8 meV in the second, and that gain is counted. One that runs out of steps may have up to 50 meV left. The size correction (after Kumagai and Oba) uses a static permittivity of 27.", "Only the nearest neighbours are listed, so longer bonds may be left out.", "The remaining notes are on the crystal's structure and ground state.", "Without spin–orbit coupling, the gap in r²SCAN of a compound of Pb, Bi or Po can be far wider than the real one, as it is in PbTe and Bi₂Te₃.", "With spin–orbit coupling a gap in r²SCAN is usually too narrow, so it needn't be nearer the real one than the gap without."], "caution": "Some of these results are doubtful; see the notes after them.", "values": {"host_band_gap_eV": 1.26, "stable_charges": [1, 0, -1], "transition_levels": [{"charges": "+1/0", "above_valence_band_eV": 1.04, "below_conduction_band_eV": 0.23}, {"charges": "0/-1", "above_valence_band_eV": 1.25, "below_conduction_band_eV": 0.01}]}, "structure": {"cell": {"a": 4.396}, "sites": [["Mg", "3c", 0, 0.5, 0.5], ["Bi", "1a", 0, 0, 0], ["N", "1b", 0.5, 0.5, 0.5]], "relaxed_in": "r²SCAN", "starting_structure": "a calculated one from the Open Quantum Materials Database"}, "ground_state": {"method": "r²SCAN", "program": "our DFT code", "energy_above_hull_meV_per_atom": 0, "magnetic_order": "none"}, "notes_on_the_results": {"notes": ["VASP then ran HSE06 on three of the defect's structures and on the perfect cell, with the atoms held. Those are the states that were stable in r²SCAN or might become so, and the hybrid hasn't tested any other charge. The valence-band top is the perfect cell's highest level, moved by r²SCAN's step from its k-point to the true top, and the gap of 1.3 eV is HSE06's by our DFT code. These values leave out spin–orbit coupling, which narrows the ground state's gap by 0.41 eV.", "As the Fermi level rises through the gap, the defect's charge goes from +1 to 0, then −1. (+1/0) lies 1.04 eV above the valence-band top and 0.23 eV below the conduction-band bottom. (0/−1) lies 1.25 eV above the valence-band top and 0.01 eV below the conduction-band bottom.", "Counting from the valence-band top, the study from r²SCAN's energies, in the same gap, has (+1/0) at 1.04 eV.", "At a charge of +1, it has 4 Mg at 2.08 Å, where Bi had 12 Mg at 3.11 Å (of which 8 Mg are now 3.51 to 4.30 Å away), and lies 1.4 Å off the site. At a charge of 0, with one unpaired electron and 39% of the atoms' spin on one O, one Bi and one N, it has 4 Mg at 2.04 Å, where Bi had 12 Mg at 3.11 Å (of which 8 Mg are now 3.52 to 4.32 Å away), and lies 1.5 Å off the site. At a charge of −1, it has 4 Mg at 2.03 Å, where Bi had 12 Mg at 3.11 Å (of which 8 Mg are now 3.52 to 4.35 Å away), and lies 1.6 Å off the site.", "The charge 0 is stable by only 0.10 eV, which is within this method's error, so it may not be stable at all. The level (0/−1) lies so near the conduction-band bottom that the charge −1 may not be stable."], "on_the_method": {"known_error": "Twenty donors' levels were 0.13 eV from measured ones on average, but the eight deeper than 0.1 eV were 0.3 off and the worst 1.2."}}, "run_times": {"this_property": ["Our DFT code, r²SCAN single point (5 atoms, 108 k-points): 5 s on 4 vCPUs (AMD EPYC).", "Our DFT code, HSE06 single point with band energies (5 atoms, 256 k-points, bands at 3 k-points): 24 s on 16 vCPUs (Intel Xeon).", "Our DFT code, r²SCAN single point with band energies (5 atoms, 256 k-points, bands at 4 k-points): 8 s on 4 vCPUs (Intel Xeon).", "Our DFT code, r²SCAN DFPT Γ-point phonons, permittivity and Born charges with their ground state (5 atoms, 256 k-points, 2,048-point k-mesh for the density and further k-points of its own for the field's response): 2.0 min on 4 vCPUs (Intel Xeon).", "pydefect, finite-size charge corrections, 11 runs: 1 to 2 s each on 4 vCPUs, summing to 20 s.", "Its runs, timed or not, include those on the perfect crystal, and the semilocal search for the defect's structures."]}}